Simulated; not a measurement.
{"series": "Responses to fields and strains: AlN with 8 X on cation sites and 8 Si on cation sites, in a cell of 48 formula units, as a film at -1% strain", "what_changes": "the element X", "about": "These values are gathered from the members' own records, and the series may have further members that aren't given here. A pair of members is compared in the methods that have both. The methods disagree on it if two put it in opposite orders, each by more than any stated margin, and it's otherwise too close to tell if one is within that margin. Signs are counted likewise. A percentage is null where the mean size is within the margin. Agreement between methods doesn't show that they're right.", "quantities": [{"quantity": "the wurtzite phase's static permittivity along c", "methods_and_checks": ["DFT, for one domain at 0 K, from structures that the learned potential PET-MAD proposed. Each functional has its own relaxations. Against measurements, the static permittivity of stress-free cells in r²SCAN+rVV10 had errors of −35 to +15% (9 values) in AlN and its alloys."], "members": [{"member": "Mg", "r²SCAN+rVV10": 9.21, "r²SCAN": 9.25, "PBEsol": 9.87, "LDA": 9.6}, {"member": "Ca", "r²SCAN+rVV10": 10.95, "r²SCAN": 11.58, "PBEsol": 11.49, "LDA": 11.03}, {"member": "Zn", "r²SCAN+rVV10": 9.53, "r²SCAN": 9.58, "PBEsol": 10.18, "LDA": 9.88}], "agreement": {"margin": 0.05, "all methods": {"on_each_member's_sign": {"agree": 3, "disagree": 0}, "on_each_pair's_order": {"agree": 3, "disagree": 0}}, "r²SCAN against r²SCAN+rVV10": {"on_each_member's_sign": {"agree": 3, "disagree": 0}, "on_each_pair's_order": {"agree": 3, "disagree": 0}, "mean_difference": 0.24, "mean_absolute_difference_as_percent_of_the_mean_size": 2.4, "mean_absolute_difference_in_changes_between_members_as_percent_of_their_mean_size": 33.9}, "PBEsol against r²SCAN+rVV10": {"on_each_member's_sign": {"agree": 3, "disagree": 0}, "on_each_pair's_order": {"agree": 3, "disagree": 0}, "mean_difference": 0.617, "mean_absolute_difference_as_percent_of_the_mean_size": 6.2, "mean_absolute_difference_in_changes_between_members_as_percent_of_their_mean_size": 6.9}, "LDA against r²SCAN+rVV10": {"on_each_member's_sign": {"agree": 3, "disagree": 0}, "on_each_pair's_order": {"agree": 3, "disagree": 0}, "mean_difference": 0.273, "mean_absolute_difference_as_percent_of_the_mean_size": 2.8, "mean_absolute_difference_in_changes_between_members_as_percent_of_their_mean_size": 17.8}}}, {"quantity": "the wurtzite phase's e33, in C/m²", "methods_and_checks": ["DFT, for one domain at 0 K, from structures that the learned potential PET-MAD proposed. Each functional has its own relaxations. Against measurements, the constants e of stress-free cells in r²SCAN+rVV10 had errors of −13 to +24% (14 values) in AlN and its alloys."], "members": [{"member": "Mg", "r²SCAN+rVV10": 1.26, "r²SCAN": 1.21, "PBEsol": 1.32, "LDA": 1.39}, {"member": "Ca", "r²SCAN+rVV10": 0.83, "r²SCAN": 0.56, "PBEsol": 0.99, "LDA": 1.14}, {"member": "Zn", "r²SCAN+rVV10": 1.03, "r²SCAN": 0.98, "PBEsol": 1.1, "LDA": 1.16}], "agreement": {"margin": 0.015, "all methods": {"on_each_member's_sign": {"agree": 3, "disagree": 0}, "on_each_pair's_order": {"agree": 3, "disagree": 0}}, "r²SCAN against r²SCAN+rVV10": {"on_each_member's_sign": {"agree": 3, "disagree": 0}, "on_each_pair's_order": {"agree": 3, "disagree": 0}, "mean_difference": -0.123, "mean_absolute_difference_as_percent_of_the_mean_size": 11.9, "mean_absolute_difference_in_changes_between_members_as_percent_of_their_mean_size": 51.2}, "PBEsol against r²SCAN+rVV10": {"on_each_member's_sign": {"agree": 3, "disagree": 0}, "on_each_pair's_order": {"agree": 3, "disagree": 0}, "mean_difference": 0.0967, "mean_absolute_difference_as_percent_of_the_mean_size": 9.3, "mean_absolute_difference_in_changes_between_members_as_percent_of_their_mean_size": 23.3}, "LDA against r²SCAN+rVV10": {"on_each_member's_sign": {"agree": 3, "disagree": 0}, "on_each_pair's_order": {"agree": 3, "disagree": 0}, "mean_difference": 0.19, "mean_absolute_difference_as_percent_of_the_mean_size": 18.3, "mean_absolute_difference_in_changes_between_members_as_percent_of_their_mean_size": 41.9}}}, {"quantity": "the wurtzite phase's d33 with its plane clamped, in pm/V", "methods_and_checks": ["DFT, for one domain at 0 K, from structures that the learned potential PET-MAD proposed. Each functional has its own relaxations. Against measurements, the constants d of stress-free cells in r²SCAN+rVV10 had errors of −22 to +28% (9 values) in AlN and its alloys."], "members": [{"member": "Mg", "r²SCAN+rVV10": 3.37, "r²SCAN": 3.25, "PBEsol": 3.82, "LDA": 3.83}, {"member": "Ca", "r²SCAN+rVV10": 2.67, "r²SCAN": 1.85, "PBEsol": 3.39, "LDA": 3.68}, {"member": "Zn", "r²SCAN+rVV10": 2.49, "r²SCAN": 2.38, "PBEsol": 2.83, "LDA": 2.83}], "agreement": {"margin": 0.05, "all methods": {"on_each_member's_sign": {"agree": 3, "disagree": 0}, "on_each_pair's_order": {"agree": 2, "disagree": 1}}, "r²SCAN against r²SCAN+rVV10": {"on_each_member's_sign": {"agree": 3, "disagree": 0}, "on_each_pair's_order": {"agree": 2, "disagree": 1}, "mean_difference": -0.35, "mean_absolute_difference_as_percent_of_the_mean_size": 12.3, "mean_absolute_difference_in_changes_between_members_as_percent_of_their_mean_size": 80.7}, "PBEsol against r²SCAN+rVV10": {"on_each_member's_sign": {"agree": 3, "disagree": 0}, "on_each_pair's_order": {"agree": 3, "disagree": 0}, "mean_difference": 0.503, "mean_absolute_difference_as_percent_of_the_mean_size": 17.7, "mean_absolute_difference_in_changes_between_members_as_percent_of_their_mean_size": 43.2}, "LDA against r²SCAN+rVV10": {"on_each_member's_sign": {"agree": 3, "disagree": 0}, "on_each_pair's_order": {"agree": 3, "disagree": 0}, "mean_difference": 0.603, "mean_absolute_difference_as_percent_of_the_mean_size": 21.2, "mean_absolute_difference_in_changes_between_members_as_percent_of_their_mean_size": 76.1}}}, {"quantity": "the wurtzite phase's thickness coupling kt², in %", "methods_and_checks": ["DFT, for one domain at 0 K, from structures that the learned potential PET-MAD proposed. Each functional has its own relaxations. Against measurements, the coupling of stress-free cells in r²SCAN+rVV10 had errors of −4 to +94% (7 values) in AlN and its alloys."], "members": [{"member": "Mg", "r²SCAN+rVV10": 5.0, "r²SCAN": 4.6, "PBEsol": 5.5, "LDA": 5.9}, {"member": "Ca", "r²SCAN+rVV10": 2.2, "r²SCAN": 1.0, "PBEsol": 3.2, "LDA": 4.1}, {"member": "Zn", "r²SCAN+rVV10": 3.0, "r²SCAN": 2.7, "PBEsol": 3.3, "LDA": 3.6}], "agreement": {"margin": 0.15, "all methods": {"on_each_member's_sign": {"agree": 3, "disagree": 0}, "on_each_pair's_order": {"agree": 2, "disagree": 1}}, "r²SCAN against r²SCAN+rVV10": {"on_each_member's_sign": {"agree": 3, "disagree": 0}, "on_each_pair's_order": {"agree": 3, "disagree": 0}, "mean_difference": -0.633, "mean_absolute_difference_as_percent_of_the_mean_size": 18.6, "mean_absolute_difference_in_changes_between_members_as_percent_of_their_mean_size": 32.1}, "PBEsol against r²SCAN+rVV10": {"on_each_member's_sign": {"agree": 3, "disagree": 0}, "on_each_pair's_order": {"agree": 2, "disagree": 0, "too_close_to_tell": 1}, "mean_difference": 0.6, "mean_absolute_difference_as_percent_of_the_mean_size": 17.6, "mean_absolute_difference_in_changes_between_members_as_percent_of_their_mean_size": 25.0}, "LDA against r²SCAN+rVV10": {"on_each_member's_sign": {"agree": 3, "disagree": 0}, "on_each_pair's_order": {"agree": 2, "disagree": 1}, "mean_difference": 1.13, "mean_absolute_difference_as_percent_of_the_mean_size": 33.3, "mean_absolute_difference_in_changes_between_members_as_percent_of_their_mean_size": 46.4}}}, {"quantity": "the wurtzite phase's C33, in GPa", "methods_and_checks": ["DFT, for one domain at 0 K, from structures that the learned potential PET-MAD proposed. Each functional has its own relaxations. Against measurements, the stiffness of stress-free cells in r²SCAN+rVV10 had errors of −16 to +14% (19 values) in AlN and its alloys."], "members": [{"member": "Mg", "r²SCAN+rVV10": 375.0, "r²SCAN": 373.0, "PBEsol": 347.0, "LDA": 364.0}, {"member": "Ca", "r²SCAN+rVV10": 312.0, "r²SCAN": 301.0, "PBEsol": 293.0, "LDA": 310.0}, {"member": "Zn", "r²SCAN+rVV10": 415.0, "r²SCAN": 412.0, "PBEsol": 388.0, "LDA": 410.0}], "agreement": {"margin": 1.5, "all methods": {"on_each_member's_sign": {"agree": 3, "disagree": 0}, "on_each_pair's_order": {"agree": 3, "disagree": 0}}, "r²SCAN against r²SCAN+rVV10": {"on_each_member's_sign": {"agree": 3, "disagree": 0}, "on_each_pair's_order": {"agree": 3, "disagree": 0}, "mean_difference": -5.33, "mean_absolute_difference_as_percent_of_the_mean_size": 1.5, "mean_absolute_difference_in_changes_between_members_as_percent_of_their_mean_size": 8.7}, "PBEsol against r²SCAN+rVV10": {"on_each_member's_sign": {"agree": 3, "disagree": 0}, "on_each_pair's_order": {"agree": 3, "disagree": 0}, "mean_difference": -24.7, "mean_absolute_difference_as_percent_of_the_mean_size": 6.7, "mean_absolute_difference_in_changes_between_members_as_percent_of_their_mean_size": 8.7}, "LDA against r²SCAN+rVV10": {"on_each_member's_sign": {"agree": 3, "disagree": 0}, "on_each_pair's_order": {"agree": 3, "disagree": 0}, "mean_difference": -6.0, "mean_absolute_difference_as_percent_of_the_mean_size": 1.6, "mean_absolute_difference_in_changes_between_members_as_percent_of_their_mean_size": 8.7}}}]}